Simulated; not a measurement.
{"formula": "SrIn2SnO6", "space_group": "R-3", "property": "effective masses", "method": {"name": "r²SCAN without spin–orbit coupling or phonons, as the bare bands' conductivity masses, averaged over each edge's carriers at 300 K", "program": "The DFT code and BoltzTraP2 26.3.1", "known_error": "We have no test on bands as narrow as its holes', whose masses depend strongly on the functional, and whose real carriers often hop as small polarons, while in our tests the electrons' masses of 12 semiconductors were 8% off HSE06's."}, "notes": ["A carrier's mass is the harmonic mean over directions.", "The distance to the next band is the least at one k-point, among the states within 0.1 eV of the edge.", "Coordinates of k are in the reciprocal axes of the conventional cell.", "The remaining notes are on the crystal's structure and ground state.", "The gap in r²SCAN is typically 20 to 30% too narrow, by our tests."], "structure": {"cell": {"a": 5.532, "c": 17.629}, "sites": [["Sr", "3a", 0, 0, 0], ["In", "6c", 0, 0, 0.1859], ["Sn", "3b", 0, 0, 0.5], ["O", "18f", 0.0019, 0.3608, 0.7713]], "relaxed_in": "r²SCAN", "starting_structure": "a calculated one from the Open Quantum Materials Database"}, "values": {"electron_mass_mₑ": 0.35, "electron_masses_by_direction_mₑ": {"in the ab plane": 0.32, "along c": 0.45}, "electron_density_of_states_mass_mₑ": 0.35, "effective_density_of_conduction_states_at_300_K_per_cm3": 5.2e+18, "conduction_bottom_at": "Γ", "distance_to_the_next_conduction_band_eV": 3.31, "hole_mass_mₑ": 4.2, "hole_masses_by_direction_mₑ": {"in the ab plane": 2.9, "along c": 37}, "hole_density_of_states_mass_mₑ": 20, "effective_density_of_valence_states_at_300_K_per_cm3": 2.2e+21, "valence_top_at": "zone-boundary point k = (0, 0, 1.5)", "distance_to_the_next_valence_band_eV": 0.0}, "ground_state": {"method": "r²SCAN", "program": "dft", "energy_above_hull_meV_per_atom": 68, "magnetic_order": "none"}, "notes_on_the_results": {"notes": ["Two bands meet at the valence top, to within 5 meV."]}, "run_times": {"this_property": ["r²SCAN single point with band energies, 2 runs (10 atoms, 4×4×4 k-mesh): 5 s (bands at 1 k-point) and 10 s (bands at 74 k-points) on 4 vCPUs (AMD EPYC).", "r²SCAN single point with band energies, 4 runs (10 atoms, 4×4×4 k-mesh): from 7 s (bands at 320 k-points) to 10 s (bands at 262 k-points) on 16 vCPUs (AMD EPYC), summing to 34 s.", "BoltzTraP2, band interpolation and Boltzmann transport (10 atoms, 7 bands, 603 irreducible k-points): 11 s on 4 vCPUs (Intel Xeon).", "Together these used 11 vCPU-minutes."]}}